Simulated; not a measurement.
{"series": "MoI* → Mo* + I* on Mo₃Si(110)", "what_changes": "the layer that covers the face", "about": "These values are gathered from the members' own records, and the series may have further members that aren't given here. A pair of members is compared in the methods that have both. The methods disagree on it if two put it in opposite orders, each by more than any stated margin, and it's otherwise too close to tell if one is within that margin. Signs are counted likewise. A percentage is null where the mean size is within the margin. Agreement between methods doesn't show that they're right.", "quantities": [{"quantity": "the top above the reactants, in eV", "methods_and_checks": ["Plane-wave PAW DFT. rev-vdW-DF2 made the structures and vibrations, from starts that learned potentials proposed, and r²SCAN+rVV10, optB88-vdW and RPBE are single points on those structures. optB88-vdW is close kin to rev-vdW-DF2, so their agreement shows little. RPBE has no dispersion, so it binds large fragments too weakly, to the slab and to each other. A star marks what is adsorbed. Energies are electronic, with no zero-point energy unless they say so. PET-MAD ran with D3 dispersion. A covered cell keeps its whole layer, and no barrier to getting through that is counted. Against 15 barriers of small molecules on Ru, Rh, Ir and NiAl, derived from measurements (three are those of functionals that match molecular beams, one of them RPBE), the mean absolute error was 0.41 eV (46% of the mean size) in rev-vdW-DF2, 0.50 (55%) in r²SCAN+rVV10, 0.35 (39%) in optB88-vdW and 0.16 (18%) in RPBE. On average rev-vdW-DF2 put the 7 from the gas 0.56 eV (77%) too low, the 5 splittings on the surface 0.29 eV (31%) too low and the 3 recombinations 0.28 eV (22%) too high. In rev-vdW-DF2, 29 differences between them of over 0.2 eV (0.87 on average) were 58% off, and 86% had the right sign. So rev-vdW-DF2 missed our pass mark (0.2 eV and 25%, with differences under 50% off and 85% right in sign). RPBE met it. Trends between faces are barely tested. No measured case had a halogen, a precursor or a large ligand, or was on Mo or a silicide. That check is of clean faces. Among spectators only two values were checked, water's binding among O on Ru and CO's barrier to burning among O on Rh (with 0.44 of a layer, against the measured 0.5), and the mean absolute error was 0.18 eV (20% of the mean size) in rev-vdW-DF2, 0.33 (37%) in r²SCAN+rVV10, 0.18 (21%) in optB88-vdW and 0.27 (30%) in RPBE. These are too few for a pass."], "members": [{"member": "none", "rev-vdW-DF2": 0.9, "r²SCAN+rVV10": 0.95, "optB88-vdW": 0.91, "RPBE": 0.99}, {"member": "Si*, 16 in the cell, or 11.8 a nm²", "note": "Its own record lists doubts.", "rev-vdW-DF2": 0.63, "r²SCAN+rVV10": 0.6, "optB88-vdW": 0.66, "RPBE": 0.51}], "agreement": {"margin": 0.05, "all methods but RPBE": {"on_each_member's_sign": {"agree": 2, "disagree": 0}, "on_each_pair's_order": {"agree": 1, "disagree": 0}}, "all methods": {"on_each_member's_sign": {"agree": 2, "disagree": 0}, "on_each_pair's_order": {"agree": 1, "disagree": 0}}, "r²SCAN+rVV10 against rev-vdW-DF2": {"on_each_member's_sign": {"agree": 2, "disagree": 0}, "on_each_pair's_order": {"agree": 1, "disagree": 0}, "mean_difference": 0.01, "mean_absolute_difference_as_percent_of_the_mean_size": 5.2, "mean_absolute_difference_in_changes_between_members_as_percent_of_their_mean_size": 29.6}, "optB88-vdW against rev-vdW-DF2": {"on_each_member's_sign": {"agree": 2, "disagree": 0}, "on_each_pair's_order": {"agree": 1, "disagree": 0}, "mean_difference": 0.02, "mean_absolute_difference_as_percent_of_the_mean_size": 2.6, "mean_absolute_difference_in_changes_between_members_as_percent_of_their_mean_size": 7.4}, "RPBE against rev-vdW-DF2": {"on_each_member's_sign": {"agree": 2, "disagree": 0}, "on_each_pair's_order": {"agree": 1, "disagree": 0}, "mean_difference": -0.015, "mean_absolute_difference_as_percent_of_the_mean_size": 13.7, "mean_absolute_difference_in_changes_between_members_as_percent_of_their_mean_size": 77.8}}}]}